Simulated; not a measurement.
{"formula": "LaYAs2", "space_group": "R-3m", "property": "relaxed structure and formation energy", "method": {"name": "r²SCAN+rVV10", "program": "dft", "known_error": "On compounds with a large volume per atom in our tests, it missed measured formation enthalpies by 0.06 eV per atom and volumes by 1.7% on average. Its competing phases and elements may have used one too. Put on one zero, their energies agreed within 0.13 meV per atom in nine of ten, but about one magnetic run in fifty ended in another state."}, "notes": ["A learned potential took the relaxation's first steps, and DFT finished it. No distortion of lower symmetry was looked for, except any that an order of spins or orbitals brings, so the crystal may be unstable against one.", "The hull is built from a list of measured and predicted phases of these elements, in the same method. Most of those were relaxed by a learned potential and then loosely by DFT, which in a few left the potential's cell as it was.", "In our tests the cohesive energies of 22 transition metals missed by 0.4 eV per atom on average, and a compound carries its elements' errors in proportion.", "The states at the Fermi level are averaged over about 0.1 eV.", "Our list of phases has no other structure of this formula, so none was compared."], "structure": {"cell": {"a": 4.238, "c": 20.741}, "sites": [["La", "3a", 0, 0, 0], ["Y", "3b", 0, 0, 0.5], ["As", "6c", 0, 0, 0.2456]], "relaxed_in": "r²SCAN+rVV10", "before_relaxation": {"source": "a calculated one from the Alexandria database", "space_group": "R-3m", "cell": {"a": 4.256, "c": 20.779}, "sites": [["La", "3a", 0, 0, 0], ["Y", "3b", 0, 0, 0.5], ["As", "6c", 0, 0, 0.2458]]}}, "values": {"formation_energy_eV_per_atom": -1.82, "energy_above_hull_meV_per_atom": 12, "cohesive_energy_eV_per_atom": 5.49, "band_gap_eV": 0.0, "states_at_fermi_level_per_eV_per_atom": 0.06, "unenhanced_sommerfeld_coefficient_mJ_per_K2_per_mol_of_atoms": 0.14, "density_g_per_cm3": 5.83, "volume_Å3_per_atom": 26.88, "magnetic_order": "none", "dimensions_of_bonding": 3, "is_polar": false, "nearest_neighbours_Å": {"Y–As": 2.94, "La–As": 3.05}, "neighbours": {"La": "6 As at 3.05 Å [LaAs₆ octahedron]", "Y": "6 As at 2.94 Å [YAs₆ octahedron]", "As": "3 Y at 2.94 Å and 3 La at 3.05 Å"}, "lowest_mixture_of_other_formulas": [{"formula": "LaAs", "space_group": "Fm-3m", "share_of_atoms": 0.5, "formation_energy_eV_per_atom": -1.834, "structure_is_from": "the Materials Project"}, {"formula": "YAs", "space_group": "Fm-3m", "share_of_atoms": 0.5, "formation_energy_eV_per_atom": -1.831, "structure_is_from": "the Materials Project"}], "energy_above_that_mixture_meV_per_atom": 12}, "notes_on_the_results": {"notes": ["Through its 6 As, La shares edges with 6 La and 6 Y, and corners with 6 Y. Through its 6 As, Y shares edges with 6 La and 6 Y, and corners with 6 La.", "The formation energy is relative to double hcp La, hcp Y (ferromagnetic in r²SCAN+rVV10, unlike the real metal; the moments lower that metal by about 40 meV per Y atom) and grey As.", "The relaxed crystal is itself among the listed phases, one from Alexandria.", "No lower state came from starting with parallel spins.", "It has no gap, as the valence and conduction bands overlap, by at least 0.26 eV."]}, "run_times": {"relaxation_and_ground_state": ["The learned potential PET-MAD, first guess at the structure, which DFT may not use (4 atoms): 12 s on 4 vCPUs (AMD EPYC).", "r²SCAN+rVV10 single point, 4 runs (4 atoms): from 8 s (338 k-points, light settings) to 11 s (338 k-points, spin-polarised, light settings) on 4 vCPUs (AMD EPYC), summing to 39 s.", "r²SCAN+rVV10 relaxation (4 atoms, 392 k-points, 4 steps): 13 s on 4 vCPUs (AMD EPYC).", "r²SCAN+rVV10 relaxation (4 atoms, 2,048 k-points, 4 steps): 12 s on 16 vCPUs (AMD EPYC).", "r²SCAN+rVV10 single point with band energies, 2 runs (4 atoms, 500 k-points): 10 s (bands at 8 k-points) and 19 s (bands at 213 k-points) on 4 vCPUs (AMD EPYC).", "r²SCAN+rVV10 single point with band energies (4 atoms, 500 k-points, bands at 663 k-points): 9 s on 16 vCPUs (AMD EPYC).", "Together these used 12 vCPU-minutes."]}}